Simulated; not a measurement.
{"formula": "Ag2BeSnS4", "space_group": "I-4", "property": "point defect", "of": {"defect": "Sn vacancy"}, "method": {"name": "HSE06 supercell at one k-point, with the atoms held where r²SCAN left them after a search in PBEsol, and corrected for its size", "program": "VASP 6.6.1, with our DFT code for the band gap and the permittivities, and pydefect 0.10.1 for the correction"}, "notes": ["Charges from +2 to −4 were calculated, in a supercell of 48 atoms whose images lie 10.4 Å apart. There, at one mean-value k-point, away from Γ, VASP relaxed 42 defect structures with PBEsol, and then, with r²SCAN, the best at each charge that the defect held. A relaxation stops, often at its first step in the second functional, once it is predicted to gain under 4 meV more in the first or 8 meV in the second, and that gain is counted. One that runs out of steps may have up to 50 meV left. The size correction (after Kumagai and Oba) uses a static permittivity of 9.5 to 9.7 by axis.", "VASP then ran HSE06 on six of the defect's structures and on the perfect cell, with the atoms held. Those are the states that were stable in r²SCAN or might become so, and the hybrid hasn't tested any other charge. The valence-band top is the perfect cell's highest level, moved by r²SCAN's step from its k-point to the true top, and the gap of 2.1 eV is HSE06's by our DFT code. These values leave out spin–orbit coupling, which hardly changes the ground state's gap.", "At a charge of −2 or above, the vacancy's holes can bond the anions around it in many ways. So further starting structures brought those anions together, or moved one towards the empty site. The most promising new structures, if any, were also relaxed in r²SCAN, and count where it finds them clearly lower. A still lower one isn't ruled out.", "The remaining notes are on the crystal's structure and ground state.", "r²SCAN puts Cu's and Ag's filled d levels too high, so such a compound's gap is typically 0.6 to 1.1 eV too narrow, and can close."], "caution": "Some of these results are doubtful; see the notes after them.", "values": {"host_band_gap_eV": 2.08, "stable_charges": [2, 1, 0, -2], "further_charges_may_be_stable": true, "transition_levels": [{"charges": "+2/+1", "above_valence_band_eV": 0.57, "below_conduction_band_eV": 1.51}, {"charges": "+1/0", "above_valence_band_eV": 1.11, "below_conduction_band_eV": 0.97}, {"charges": "0/-2", "above_valence_band_eV": 1.31, "below_conduction_band_eV": 0.77}]}, "structure": {"cell": {"a": 5.734, "c": 10.32}, "sites": [["Ag", "2a", 0, 0, 0], ["Ag", "2c", 0, 0.5, 0.25], ["Be", "2b", 0, 0, 0.5], ["Sn", "2d", 0, 0.5, 0.75], ["S", "8g", 0.2079, 0.2273, 0.6133]], "relaxed_in": "r²SCAN", "starting_structure": "a calculated one from the Alexandria database"}, "ground_state": {"method": "r²SCAN", "program": "our DFT code", "energy_above_hull_meV_per_atom": 2, "magnetic_order": "none"}, "notes_on_the_results": {"notes": ["As the Fermi level rises through the gap, the defect's charge goes from +2 to +1, then 0, then −2. (+2/+1) lies 0.57 eV above the valence-band top and 1.51 eV below the conduction-band bottom. (+1/0) lies 1.11 eV above the valence-band top and 0.97 eV below the conduction-band bottom. (0/−2) lies 1.31 eV above the valence-band top and 0.77 eV below the conduction-band bottom. It takes more than one electron at once (negative U), and there the charge −1 lies 0.13 eV higher.", "Counting from the valence-band top, the study from r²SCAN's energies, in the same gap, has (+2/+1) at 0.49 eV; (+1/−1) at 1.11 eV; (−1/−2) at 1.36 eV.", "At a charge of −2, one Ag atom nearby moves 4.1 Å, into the empty site, and then has 3 S at 2.37 to 2.79 Å, and two S have formed a bond of 2.15 Å. At a charge of 0, one S atom nearby moves 2.7 Å, into the empty site, and then has 2 S at 2.08 to 2.12 Å. At a charge of +1, with one unpaired electron and 72% of the atoms' spin on two S, one S atom nearby moves 2.5 Å, into the empty site, and then has 2 S at 2.09 Å. At a charge of +2, one S atom nearby moves 2.5 Å, into the empty site, and then has 3 S at 2.12 Å.", "At a charge of −2 it has in effect become Ag on Sn's site beside a vacancy of Ag. At a charge of +2 it has in effect become S on Sn's site beside a vacancy of S. No barrier to that change was calculated, so a plain vacancy may persist, with other levels. Only the nearest neighbours are listed, so longer bonds may be left out.", "The study in r²SCAN has these doubts, which the hybrid hasn't tested. With the Fermi level at the conduction-band bottom, Be on Sn's site and a distant vacancy of Be together cost 2.4 eV less, so there this vacancy may turn into such a pair. With the Fermi level at the conduction-band bottom, Ag on Sn's site and a distant vacancy of Ag together cost 1.5 eV less, so there this vacancy may turn into such a pair."], "on_the_method": {"known_error": "This sort of defect wasn't checked systematically, but donors' levels deeper than 0.1 eV were 0.3 eV from measured ones on average, and anion vacancies' 0.5 eV."}}, "run_times": {"this_property": ["Our DFT code, r²SCAN single point (8 atoms, 4×4×4 k-mesh): 7 s on 4 vCPUs (AMD EPYC).", "Our DFT code, HSE06 single point with band energies (8 atoms, 5×5×5 k-mesh, bands at 3 k-points): 65 s on 16 vCPUs (AMD EPYC).", "Our DFT code, r²SCAN single point with band energies (8 atoms, 5×5×5 k-mesh, bands at 4 k-points): 8 s on 4 vCPUs (AMD EPYC).", "Our DFT code, r²SCAN DFPT Γ-point phonons, permittivity and Born charges with their ground state (8 atoms, 128 k-points, further k-points of its own for the field's response): 47 s on 16 vCPUs (AMD EPYC).", "pydefect, finite-size charge corrections, 48 runs: 2 to 3 s each on 4 vCPUs (AMD EPYC), summing to 2.0 min.", "Its runs, timed or not, include those on the perfect crystal, and the semilocal search for the defect's structures."]}}